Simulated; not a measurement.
{"formula": "Ca2InSbO6", "space_group": "P2_1/c", "property": "effective masses", "method": {"name": "r²SCAN without spin–orbit coupling or phonons, as the bare bands' conductivity masses, averaged over each edge's carriers at 300 K", "program": "The DFT code and BoltzTraP2 26.3.1", "known_error": "We have no test on bands as narrow as its holes', whose masses depend strongly on the functional, and whose real carriers often hop as small polarons, while in our tests the electrons' masses of 12 semiconductors were 8% off HSE06's."}, "notes": ["A carrier's mass is the harmonic mean over directions.", "The distance to the next band is the least at one k-point, among the states within 0.1 eV of the edge.", "Coordinates of k are in the reciprocal axes of the conventional cell.", "The remaining notes are on the crystal's structure and ground state.", "The gap in r²SCAN is typically 20 to 30% too narrow, by our tests."], "structure": {"cell": {"a": 5.521, "b": 5.712, "c": 9.638, "beta": 124.82}, "sites": [["Ca", "4e", 0.2336, 0.0548, 0.7485], ["In", "2a", 0, 0, 0], ["Sb", "2d", 0.5, 0, 0.5], ["O", "4e", 0.1559, 0.1899, 0.4479], ["O", "4e", 0.2557, 0.7121, 0.4407], ["O", "4e", 0.3677, 0.0422, 0.2613]], "relaxed_in": "r²SCAN", "starting_structure": "a calculated one from the Open Quantum Materials Database"}, "values": {"electron_mass_mₑ": 0.43, "electron_masses_by_direction_mₑ": {"along b": 0.39, "at 11° from the normal to the ab plane": 0.43, "at 11° from a": 0.46}, "electron_density_of_states_mass_mₑ": 0.42, "effective_density_of_conduction_states_at_300_K_per_cm3": 6.8e+18, "conduction_bottom_at": "Γ", "distance_to_the_next_conduction_band_eV": 2.31, "hole_mass_mₑ": 5.5, "hole_masses_by_direction_mₑ": {"at 12° from the normal to the bc plane": 4.5, "along b": 5.3, "at 12° from c": 7.1}, "hole_density_of_states_mass_mₑ": 7.5, "effective_density_of_valence_states_at_300_K_per_cm3": 5.2e+20, "valence_top_at": "zone-boundary point k = (0.5, 0.5, −0.5)", "distance_to_the_next_valence_band_eV": 0.0}, "ground_state": {"method": "r²SCAN", "program": "dft", "energy_above_hull_meV_per_atom": 0, "magnetic_order": "none"}, "notes_on_the_results": {"notes": ["Two bands meet at the valence top."]}, "run_times": {"this_property": ["r²SCAN single point with band energies, 6 runs (20 atoms, 36 k-points): from 8 s (bands at 58 k-points) to 27 s (bands at 320 k-points) on 16 vCPUs (AMD EPYC), summing to 96 s.", "BoltzTraP2, band interpolation and Boltzmann transport (20 atoms, 10 bands, 537 irreducible k-points): 40 s on 4 vCPUs (AMD EPYC).", "Together these used 28 vCPU-minutes."]}}